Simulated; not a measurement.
{"formula": "Ti2TaO6", "space_group": "P4_2nm", "property": "electric field gradients and quadrupole couplings", "method": {"name": "r²SCAN+U (U = 1.4 eV on Ti)", "program": "dft", "known_error": "In our tests on 74 crystals, none a known magnet or with a U, 83 quadrupole couplings lay typically 10% from the measured ones, but small ones can be far off, and in four salts with nearly degenerate d orbitals Fe's Mössbauer splittings were mostly 1.6 to 3 times too large."}, "notes": ["The gradients are for atoms at rest. Vzz is the tensor's principal value of largest size. A coupling is the size of eQVzz/h, for the isotope's tabulated quadrupole moment Q (Stone, IAEA, INDC(NDS)-0833, 2021). A site's number counts its element's sites in the structure's order.", "Spin–orbit coupling is left out, which can move the gradients at and beside Ta. In our tests it moved some heavy elements' by next to nothing, and Bi's in Bi₂Se₃ by over half.", "The gradients are those of the magnetic state, whose order, uneven filling of the orbitals or slight distortion can give a site a gradient or an asymmetry that the structure's symmetry forbids. Where it makes a site's atoms differ, the largest is given. An NQR line leaves out the hyperfine field of that order, which would split it.", "The remaining notes are on the crystal's structure and ground state.", "r²SCAN+U can choose the wrong magnetic order, or give one to a crystal that really has none.", "A U can give moments to a compound with one d electron that really has none, as it does the metal SrVO₃, and VO₂, whose ions really pair.", "With a U, an order of the d orbitals can distort a crystal far more than it really does."], "caution": "Some of these results are doubtful; see the notes after them.", "values": {"sites": {"Ti1": {"Vzz_1e21_V_per_m2": 0.95, "asymmetry": 0.17, "Vzz_axis": "at right angles to c", "isotope": "49Ti", "quadrupole_coupling_size_MHz": 5.68, "highest_NQR_line_MHz": 1.21}, "Ti2": {"Vzz_1e21_V_per_m2": 6.26, "asymmetry": 0.12, "Vzz_axis": "at right angles to c (towards a neighbouring O)", "isotope": "49Ti", "quadrupole_coupling_size_MHz": 37.4, "highest_NQR_line_MHz": 7.99}, "Ta": {"Vzz_1e21_V_per_m2": -9.69, "asymmetry": 0.78, "isotope": "181Ta", "quadrupole_coupling_size_MHz": 743, "highest_NQR_line_MHz": 149}, "O1": {"Vzz_1e21_V_per_m2": -2.47, "asymmetry": 0.9, "isotope": "17O", "quadrupole_coupling_size_MHz": 1.53, "highest_NQR_line_MHz": 0.411}, "O2": {"Vzz_1e21_V_per_m2": -2.64, "asymmetry": 0.34, "isotope": "17O", "quadrupole_coupling_size_MHz": 1.63, "highest_NQR_line_MHz": 0.479}, "O3": {"Vzz_1e21_V_per_m2": -2.68, "asymmetry": 1.0, "isotope": "17O", "quadrupole_coupling_size_MHz": 1.66, "highest_NQR_line_MHz": 0.44}}}, "structure": {"cell": {"a": 4.681, "c": 9.089}, "sites": [["Ti", "2a", 0, 0, 0], ["Ti", "2a", 0, 0, 0.329], ["Ta", "2a", 0, 0, 0.6606], ["O", "4c", 0.194, 0.194, 0.8296], ["O", "4c", 0.1996, 0.1996, 0.1551], ["O", "4c", 0.2028, 0.2028, 0.5028]], "relaxed_in": "r²SCAN+U (U = 1.4 eV on Ti)", "starting_structure": "a guess, made by putting other elements into another crystal's structure, and relaxing or resizing it with learned potentials"}, "ground_state": {"method": "r²SCAN+U", "program": "dft", "energy_above_hull_meV_per_atom": 1, "magnetic_order": "antiferromagnetic"}, "notes_on_the_results": {"notes": ["Where the asymmetry is near 1, Vzz's sign and axis say little.", "The remaining notes are on the crystal's structure and ground state.", "The crystal's relaxation began in space group P4_2/mnm with 18 atoms in the primitive cell, and didn't keep that symmetry.", "The pattern of the opposed spins is in doubt, since the order that was lowest in rougher runs seems to lack a change of structure by which the ground state gained.", "The electrons with a U may settle in several states, and this is the lowest that a search found in this cell."]}, "run_times": {"this_property": ["r²SCAN+U single point with electric field gradients (36 atoms, 108 k-points, spin-polarised): 3.0 min on 16 vCPUs (Intel Xeon)."]}}